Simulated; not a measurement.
{"formula": "Gd2Au2Sn", "space_group": "P4/mbm", "property": "surface energy and work function", "of": {"face": "(1 0 0)", "termination": "half a plane of Sn, with Au at 0.99 Å beneath it as cut"}, "method": {"name": "r²SCAN on a slab", "program": "dft", "known_error": "In our r²SCAN tests on four faces of Fe and Ni, work functions were 0.25 to 1.0 eV too low, and Fe's mean surface energy matched measurement; other magnets' are untested."}, "notes": ["The slab was started in the crystal's magnetic order, and no other was tried at the face.", "The surface stress is rough: in our test on one face of a metal, it went from 0.8 to 1.9 N/m with the mesh and the thickness.", "The moments are sizes, for each element's outermost atoms, however deep those lie. Each is within a sphere whose radius is about 0.4 of its atom's shortest bond, so a change in that bond at the face changes the value by that alone.", "The cut leaves half of one plane on each side, and a face that ends in a whole plane can have very different values.", "The cut breaks 13.2 Gd–Au (3.06 Å), 13.2 Gd–Sn (3.51 Å), 6.6 Au–Sn (3.11 Å) and 3.3 Au–Au (2.83 Å) bonds per nm², for the two new faces together.", "The slab is bare and stoichiometric. A learned potential (PET-OMat, with Tb for Gd) chose its cut and starting positions, from which r²SCAN relaxed it. A reconstruction may have been missed, and no other thickness was tried.", "The values leave out spin–orbit coupling.", "The remaining notes are on the crystal's structure and ground state.", "r²SCAN can choose the wrong magnetic order in a metal."], "caution": "The crystal's structure or ground state is in some doubt; see the notes after the results.", "values": {"surface_energy_J_per_m2": 1.04, "work_function_eV": 4.18, "tensile_surface_stress_averaged_over_directions_N_per_m": 1.9, "outer_atoms_move_out_from_slab_middle_A": {"Sn": -0.29}, "moment_within_spheres_of_topmost_atoms_μB": {"Gd": 7.12}, "their_moment_within_spheres_in_the_crystal_μB": {"Gd": 7.09}}, "structure": {"cell": {"a": 7.917, "c": 3.83}, "sites": [["Gd", "4g", 0.1717, 0.6717, 0], ["Au", "4h", 0.3736, 0.8736, 0.5], ["Sn", "2b", 0, 0, 0.5]], "relaxed_in": "r²SCAN", "starting_structure": "a calculated one from the Materials Project", "slab": {"atoms": 80, "thickness_A": 15.8, "surface_cell": {"a": 8.79, "b": 13.95, "gamma": 98.8}}}, "ground_state": {"method": "r²SCAN", "program": "dft", "energy_above_hull_meV_per_atom": 35, "magnetic_order": "antiferromagnetic"}, "notes_on_the_results": {"notes": ["Another cut of this face gives 1.06 J/m², as the mean of its two sides.", "The remaining notes are on the crystal's structure and ground state.", "In its magnetic order, a distortion shifts atoms by up to 0.01 Å, which is averaged out in the structure that is given."]}, "run_times": {"this_property": ["The learned potential PET-OMat, first guess at the structure, which DFT may not use (20 atoms): 14 s on 4 vCPUs (AMD EPYC).", "The learned potential PET-OMat, screening and relaxations of candidate slabs, 3 runs (at most 96 atoms): from 1.8 min (1 face) to 4.3 min (8 faces) on 16 vCPUs (AMD EPYC), summing to 8.1 min.", "r²SCAN relaxation in a fixed cell, 5 runs (spin-polarised, cell with vacuum): from 5.5 min (40 atoms, 20 k-points, 6 steps) to 21 min (80 atoms, 15 k-points, 6 steps) on 16 vCPUs (Intel Xeon), summing to 56 min.", "r²SCAN relaxation in a fixed cell (80 atoms, 10 k-points, spin-polarised, cell with vacuum, 5 steps): 18 min on 32 vCPUs (Intel Xeon).", "r²SCAN single point, 10 runs (spin-polarised): from 2.8 min (20 atoms, 576 k-points) to 14 min (40 atoms, 252 k-points) on 16 vCPUs, summing to 80 min.", "r²SCAN single point (80 atoms, 24 k-points, spin-polarised, cell with vacuum): 15 min on 32 vCPUs (Intel Xeon).", "Together these used 56 vCPU-hours.", "These runs were for 6 cuts of its faces together."]}}